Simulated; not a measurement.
{"material": "amorphous Hf₇₄Ta₂₆ oxide", "family": "amorphous high-κ oxides", "design": {"base": "Hf", "second": "Ta", "second_percent": 26, "third": null, "third_percent": 0, "fourth": null, "fourth_percent": 0, "nitrogen": 0}, "nominal_atomic_percent": {"Hf": 23.64, "O": 68.05, "Ta": 8.31}, "method": "One cell of this glass, which learned potentials quenched from the melt and DFT then relaxed. One cell's values scatter about the glass's. Springs kept the hot anions from pairing. So fast a quench leaves more disorder than a real glass has, and the composition may really crystallise or unmix. VASP then calculated the cells in r²SCAN+rVV10 at one k-point, without spin. A cell counts as relaxed if no force is over 0.15 eV/Å. A learned potential proposes how the ions follow a strain or a field, and directions in which it slides are pinned. That can leave one cell's modulus a fifth too high. The moduli are Voigt's averages, an upper bound. Neighbours are counted within 1.32 times the cation's usual distance to its three nearest anions, and their means are over the cations. The mean bond length averages each kind of bond's median. The formation energy is from the elements' crystals and molecules, whose runs had their own cutoff and k-meshes, with no correction. The electrons' responses are plain r²SCAN's. The spectrum is of independent electrons on a finer mesh, with the empty bands raised by HSE06's shift. Tauc's line is fitted where α is 30,000 to 200,000 per cm, and no gap is given where it ends well below the cells' lowest transitions. The index is at 633 nm, from ε∞ in a finite field, with that spectrum's dispersion.", "check_against_measurements": {"summary": "Against measurements on dense films and bulk glasses of oxides and oxynitrides, this method's mean error, and its root-mean-square error in a change, were: density 1% low and 5% (45 cases); Young's modulus 18% low and 21% (29 cases); index 1% high and 3% (34 cases); dielectric constant κ 3% low and 37% (76 cases); Tauc gap 13% low and 23% (31 cases, and 1 with no value). Over amorphous materials of all sorts, they were 1% high and 2% for 50 bond lengths, and 1% high and 13% for 53 coordination numbers. No formation energy or thermal conductivity was compared.", "properties": {"density": {"bar": "met", "least_change_taken_as_resolved": "12%"}, "Young's modulus": {"bar": "missed, with an error in a change of 21% (23% among films), against a bar of 11% and 64% for predicting no change", "least_change_taken_as_resolved": "26%"}, "refractive index": {"bar": "missed, with an error in a change of 4.1% among films, against a bar of 3.5% and 19% for predicting no change", "least_change_taken_as_resolved": "7%"}, "dielectric constant κ": {"bar": "missed, with an error in a change of 37% (45% among films), against a bar of 15% and 90% for predicting no change", "least_change_taken_as_resolved": "57%"}, "Tauc gap": {"bar": "missed, with an error in a change of 23%, against a bar of 9% and 39% for predicting no change", "least_change_taken_as_resolved": "26%"}, "mean bond length": {"bar": "missed, with an error in a change of 2.7% among films, against a bar of 2% and 22% for predicting no change", "least_change_taken_as_resolved": "4%"}, "mean coordination number": {"bar": "missed, with an error in a change of 13% (15% among films), against a bar of 10% and 69% for predicting no change", "least_change_taken_as_resolved": "17%"}}}, "atoms_in_the_cell": {"Hf": 23, "O": 66, "Ta": 8}, "density_g_per_cm3": 8.749, "youngs_modulus_gpa": 123.985, "mean_coordination": 6.129, "mean_bond_length_angstrom": 2.062, "formation_energy_ev_per_atom": -3.52, "bulk_modulus_gpa": 106.243, "shear_modulus_gpa": 47.486, "failures": [], "structure_from_the_learned_potential": {"cubic_cell_side_angstrom": 10.814, "positions_angstrom": {"Hf": [[6.717, 10.208, 3.06], [2.132, 0.485, 0.246], [3.945, 8.453, 0.794], [9.237, 0.607, 0.879], [6.525, 5.126, 10.614], [9.756, 6.347, 1.478], [5.988, 2.7, 4.93], [7.995, 8.424, 10.286], [2.184, 5.918, 1.971], [9.48, 5.18, 9.041], [5.183, 10.408, 6.555], [10.472, 2.177, 8.334], [0.59, 4.35, 4.41], [0.26, 7.746, 5.019], [2.652, 2.636, 6.728], [2.007, 10.081, 6.749], [8.316, 3.378, 2.858], [0.295, 3.213, 0.38], [0.697, 8.81, 1.506], [4.508, 7.389, 7.94], [3.141, 9.647, 3.679], [3.326, 4.885, 9.807], [7.057, 2.343, 8.149]], "O": [[5.984, 1.832, 9.953], [8.554, 10.468, 2.47], [1.891, 4.457, 6.013], [2.023, 4.438, 0.434], [7.491, 6.487, 5.294], [8.446, 6.149, 7.455], [9.483, 3.577, 4.597], [10.232, 5.85, 5.342], [4.024, 10.394, 10.591], [7.848, 10.479, 10.501], [2.051, 8.85, 10.636], [6.281, 10.464, 4.932], [9.338, 8.563, 5.729], [5.257, 6.011, 9.248], [4.785, 9.332, 2.439], [10.608, 7.784, 3.056], [4.861, 2.842, 2.973], [7.614, 4.057, 9.235], [1.376, 2.029, 1.739], [3.574, 0.793, 3.883], [9.498, 8.308, 0.767], [3.648, 6.476, 0.624], [8.679, 1.422, 7.816], [0.276, 4.923, 2.493], [9.73, 4.741, 0.282], [3.755, 9.304, 5.551], [0.811, 6.845, 0.832], [0.28, 3.965, 9.165], [3.623, 1.757, 1.058], [2.577, 7.971, 2.398], [4.085, 6.237, 6.465], [9.567, 3.938, 7.276], [8.43, 5.579, 2.776], [2.722, 6.628, 8.871], [8.116, 6.422, 10.369], [6.228, 6.21, 1.512], [4.144, 3.517, 5.419], [4.814, 3.975, 0.078], [2.727, 4.275, 3.225], [7.042, 3.562, 1.231], [1.308, 7.919, 6.853], [1.307, 1.788, 9.872], [7.25, 1.854, 3.603], [2.024, 10.333, 2.081], [9.646, 1.989, 10.203], [1.519, 2.443, 4.457], [1.872, 6.318, 4.281], [0.118, 10.541, 0.519], [4.789, 6.082, 3.86], [6.12, 0.647, 1.397], [0.895, 9.833, 8.445], [3.459, 0.732, 6.806], [6.06, 10.54, 8.401], [5.932, 8.661, 10.623], [3.237, 3.538, 8.356], [6.949, 4.374, 4.23], [7.034, 8.18, 3.263], [10.626, 6.949, 9.063], [7.063, 3.69, 6.543], [1.027, 1.431, 7.046], [6.074, 8.345, 6.926], [9.662, 2.355, 1.858], [5.857, 1.597, 6.633], [3.437, 9.054, 8.061], [1.311, 9.566, 4.833], [8.374, 8.612, 8.395]], "Ta": [[5.878, 10.725, 10.215], [7.954, 7.851, 6.72], [3.443, 5.334, 5.002], [6.655, 6.38, 3.319], [8.507, 4.807, 5.833], [1.304, 7.997, 8.796], [2.768, 2.274, 3.017], [5.407, 2.448, 1.193]]}}, "structure_relaxed_by_dft": {"cubic_cell_side_angstrom": 10.785, "positions_angstrom": {"Hf": [[6.723, 10.195, 3.066], [2.121, 0.477, 0.247], [3.952, 8.428, 0.796], [9.213, 0.605, 0.877], [6.506, 5.11, 10.575], [9.723, 6.334, 1.47], [5.952, 2.707, 4.912], [7.996, 8.403, 10.238], [2.19, 5.898, 1.958], [9.446, 5.166, 9.005], [5.169, 10.369, 6.537], [10.433, 2.158, 8.316], [0.579, 4.334, 4.398], [0.255, 7.732, 5.003], [2.638, 2.618, 6.695], [1.972, 10.077, 6.733], [8.293, 3.364, 2.853], [0.3, 3.212, 0.387], [0.692, 8.79, 1.521], [4.484, 7.377, 7.934], [3.151, 9.605, 3.675], [3.315, 4.871, 9.767], [7.008, 2.324, 8.121]], "O": [[5.961, 1.837, 9.942], [8.56, 10.418, 2.47], [1.867, 4.449, 6.007], [2.021, 4.423, 0.433], [7.449, 6.474, 5.281], [8.428, 6.152, 7.42], [9.447, 3.563, 4.583], [10.205, 5.836, 5.315], [4.017, 10.358, 10.578], [7.836, 10.442, 10.464], [2.045, 8.824, 10.618], [6.328, 10.351, 4.958], [9.31, 8.557, 5.685], [5.232, 5.975, 9.213], [4.8, 9.304, 2.442], [10.572, 7.742, 3.045], [4.835, 2.862, 2.965], [7.591, 4.037, 9.199], [1.37, 2.02, 1.741], [3.612, 0.783, 3.886], [9.483, 8.293, 0.762], [3.643, 6.452, 0.609], [8.636, 1.418, 7.788], [0.272, 4.905, 2.477], [9.702, 4.729, 0.271], [3.732, 9.265, 5.554], [0.814, 6.828, 0.84], [0.282, 3.951, 9.132], [3.614, 1.743, 1.066], [2.585, 7.949, 2.387], [4.072, 6.232, 6.45], [9.538, 3.931, 7.252], [8.414, 5.544, 2.775], [2.701, 6.605, 8.84], [8.093, 6.403, 10.328], [6.215, 6.205, 1.493], [4.121, 3.513, 5.403], [4.793, 3.961, 0.075], [2.697, 4.255, 3.229], [7.03, 3.555, 1.221], [1.282, 7.918, 6.837], [1.3, 1.786, 9.843], [7.205, 1.827, 3.584], [2.041, 10.309, 2.088], [9.613, 1.98, 10.181], [1.526, 2.417, 4.47], [1.86, 6.309, 4.27], [0.129, 10.521, 0.529], [4.767, 6.071, 3.835], [6.121, 0.642, 1.382], [0.884, 9.833, 8.444], [3.444, 0.728, 6.781], [6.053, 10.557, 8.372], [5.925, 8.627, 10.573], [3.261, 3.518, 8.317], [6.917, 4.365, 4.209], [7.037, 8.158, 3.242], [10.591, 6.932, 9.055], [7.033, 3.675, 6.522], [1.015, 1.414, 7.017], [6.039, 8.334, 6.942], [9.637, 2.345, 1.858], [5.828, 1.584, 6.585], [3.405, 9.039, 8.066], [1.309, 9.542, 4.802], [8.375, 8.609, 8.351]], "Ta": [[5.867, 10.689, 10.195], [7.923, 7.857, 6.683], [3.417, 5.327, 4.994], [6.636, 6.359, 3.308], [8.475, 4.8, 5.819], [1.302, 7.991, 8.789], [2.772, 2.259, 3.017], [5.394, 2.451, 1.184]]}}, "run_times": ["melt and quench on the learned potential PET-MAD-S 1.6 (with VASP's single points, to correct its pressure), 6 runs (97 to 100 atoms): 5,917 to 8,952 s each on 4 vCPUs (AMD EPYC).", "r²SCAN+rVV10 relaxation in VASP, 6 runs (97 to 100 atoms): 702 to 1,404 s each on 16 vCPUs (AMD EPYC).", "r²SCAN response to a field in VASP, 4 runs (97 to 100 atoms): 1,776 to 2,382 s each on 16 vCPUs (AMD EPYC).", "r²SCAN+rVV10 force constants in VASP, 4 runs (97 to 100 atoms): 488 to 870 s each on 16 vCPUs (AMD EPYC, Intel Xeon).", "r²SCAN+rVV10 elastic constants in VASP, with no result: 1,499 s on 16 vCPUs (AMD EPYC).", "HSE06 levels in VASP, 4 runs (97 to 100 atoms): 147 to 375 s each on 16 vCPUs (AMD EPYC, Intel Xeon).", "r²SCAN optical spectrum in VASP, 4 runs (97 to 100 atoms): 461 to 1,056 s each on 16 vCPUs (AMD EPYC, Intel Xeon).", "r²SCAN+rVV10 elastic constants in VASP, 5 runs (97 atoms): 757 to 1,805 s each on 16 vCPUs (AMD EPYC, Intel Xeon)."]}